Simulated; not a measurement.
{"formula": "BiSbO4", "space_group": "C2/c", "property": "the optical frequencies, with the atoms that move in each", "method": {"name": "lattice dynamics at Γ, starting from the crystal as relaxed in revPBE+D3", "program": "our DFT code", "run_in": "revPBE+D3", "as_run": ["Our DFT code calculated the vibrations at Γ by perturbation theory in revPBE+D3, for the relaxed crystal."], "in_general": "The harmonic frequencies at the zone centre of the primitive cell are calculated in the ground state's own method and magnetic order, for a metal or an insulator. They leave out the longitudinal shift, anharmonicity and the rest of the zone, so they can't show that a crystal is stable. Against 15 or more crystals' measurements, r²SCAN's and HSE06's highest frequency was typically 2 or 3% off, more if soft. Our DFT code gives the force constants, or VASP the forces on displaced atoms, from which our own scripts take them. The scripts impose the crystal's symmetry and the acoustic sum rule, and find the modes."}, "notes": ["Our DFT code calculated the vibrations at Γ by perturbation theory in revPBE+D3, for the relaxed crystal."], "structure": {"cell": {"a": 12.061, "b": 4.952, "c": 5.491, "beta": 106.36}, "sites": [["Bi", "4e", 0, 0.246, 0.25], ["Sb", "4c", 0.25, 0.25, 0], ["O", "8f", 0.0952, 0.0949, 0.9627], ["O", "8f", 0.1847, 0.445, 0.6657]], "relaxed_in": "revPBE+D3", "starting_structure": "a measured one from the Crystallography Open Database"}, "values": {"lowest_optical_vibration_at_Γ_in_cm⁻¹": 54, "highest_vibration_at_Γ_without_the_longitudinal_shift_in_cm⁻¹": 727}, "notes_on_the_results": {"notes": ["Optical vibrations at Γ in cm⁻¹, each with the element that has the largest share of its kinetic energy: 54 (99% Bi), 72 (44% Bi), 117 (47% Sb), 136 (99% Bi), 136 (74% Bi), 149 (45% O), 161 (76% O), 181 (66% O), 200 (83% Sb), 209 (99% O), 236 (82% O), 247 (72% O), 249 (99% O), 260 (84% Sb), 268 (67% Sb), 297 (99% O), 312 (93% O), 363 (89% O), 386 (100% O), 393 (84% O), 409 (60% O), 411 (100% O), 430 (100% O), 460 (100% O), 500 (94% O), 547 (100% O), 578 (100% O), 589 (95% O), 608 (93% O), 633 (94% O), 665 (95% O), 702 (100% O), 727 (100% O). In a polar crystal these are the transverse frequencies.", "Each element's frequency in cm⁻¹, if one of its atoms moved in every primitive cell, all in step, with the other atoms held, as a root mean square over sites and directions: Bi 118, Sb 254 and O 451. The root mean square of all the frequencies at Γ, with the three acoustic ones as zero, is 386 cm⁻¹."]}, "run_times": {"this_calculation": ["Our DFT code, revPBE+D3 DFPT Γ-point phonons with their ground state (12 atoms, 100 k-points): 12 s on 16 vCPUs (AMD EPYC)."]}}